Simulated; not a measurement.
{"formula": "YMgSn", "space_group": "I4/mmm", "property": "relaxed structure and formation energy", "method": {"name": "r²SCAN", "program": "dft", "known_error": "On alloys and other crystals with few anions or none in our tests, it missed measured formation enthalpies by 0.05 eV per atom and volumes by 1.5% on average. Its competing phases and elements may have used one too. Put on one zero, their energies agreed within 0.13 meV per atom in nine of ten, but about one magnetic run in fifty ended in another state."}, "notes": ["A learned potential took the relaxation's first steps, and DFT finished it. No distortion of lower symmetry was looked for, except any that an order of spins or orbitals brings, so the crystal may be unstable against one.", "The values with spin–orbit coupling rest on a further run, with no atom moved. All the others leave it out.", "The hull is built from a list of measured and predicted phases of these elements, in the same method. Most of those were relaxed by a learned potential and then loosely by DFT, which in a few left the potential's cell as it was.", "In our tests the cohesive energies of 22 transition metals missed by 0.4 eV per atom on average, and a compound carries its elements' errors in proportion.", "The states at the Fermi level are averaged over about 0.1 eV.", "The formation energy is relative to hcp Y (ferromagnetic in r²SCAN, unlike the real metal; the moments lower that metal by about 40 meV per Y atom), hcp Mg and grey Sn.", "r²SCAN puts grey tin, the reference for Sn, about 0.1 eV per atom too far below white tin, the metal (against the real difference in Mehl et al., arXiv:2010.07168). So a metal's formation energy can be about 0.1 eV too high for each Sn atom, as our fit to measured intermetallics also finds, with a wide scatter. That changes its energy above the hull only where elemental Sn is a competing phase."], "caution": "Some of these results are doubtful; see the notes after them.", "structure": {"cell": {"a": 4.396, "c": 15.887}, "sites": [["Y", "4e", 0, 0, 0.1663], ["Mg", "4c", 0, 0.5, 0], ["Sn", "4e", 0, 0, 0.3643]], "relaxed_in": "r²SCAN", "before_relaxation": {"source": "a calculated one from the Alexandria database", "space_group": "I4/mmm", "cell": {"a": 4.401, "c": 15.926}, "sites": [["Y", "4e", 0, 0, 0.1666], ["Mg", "4c", 0, 0.5, 0], ["Sn", "4e", 0, 0, 0.364]]}}, "values": {"formation_energy_eV_per_atom": -0.678, "energy_above_hull_meV_per_atom": 0, "cohesive_energy_eV_per_atom": 3.71, "band_gap_eV": 0.0, "states_at_fermi_level_per_eV_per_atom": 0.33, "unenhanced_sommerfeld_coefficient_mJ_per_K2_per_mol_of_atoms": 0.77, "density_g_per_cm3": 5.02, "volume_Å3_per_atom": 25.58, "magnetic_order": "none", "formation_energy_with_spin_orbit_eV_per_atom": -0.68, "band_gap_with_spin_orbit_eV": 0.0, "states_at_fermi_level_with_spin_orbit_per_eV_per_atom": 0.33, "dimensions_of_bonding": 3, "is_polar": false, "nearest_neighbours_Å": {"Mg–Sn": 3.08, "Y–Sn": 3.15}, "neighbours": {"Y": "5 Sn at 3.15 Å and 4 Mg at 3.44 Å", "Mg": "4 Sn at 3.08 Å, 4 Mg at 3.11 Å and 4 Y at 3.44 Å", "Sn": "4 Mg at 3.08 Å and 5 Y at 3.15 Å"}, "lowest_mixture_of_other_formulas": [{"formula": "Y2MgSn2", "space_group": "P4/mbm", "share_of_atoms": 0.833, "formation_energy_eV_per_atom": -0.734, "structure_is_by_analogy": true}, {"formula": "Mg", "share_of_atoms": 0.167}], "energy_above_that_mixture_meV_per_atom": -66}, "notes_on_the_results": {"notes": ["Learned potentials relaxed some other structures of this formula and put them higher, and DFT didn't calculate them, so one may still be lower. The nearest are in space groups Pnma and P6_3/mmc, and are estimated to lie about 40 and 120 meV per atom higher.", "The relaxed crystal is itself among the listed phases, one built by analogy with a form of TbMgSn.", "No lower state came from starting with parallel spins."]}, "run_times": {"relaxation_and_ground_state": ["The learned potential PET-MAD, first guess at the structure, which DFT may not use (6 atoms): 11 s on 4 vCPUs (Intel Xeon).", "r²SCAN single point, 5 runs (6 atoms): from 9 s (243 k-points, spin-polarised, light settings) to 12 s (64 k-points, spin-polarised) on 4 vCPUs (AMD EPYC), summing to 53 s.", "r²SCAN relaxation (6 atoms, 243 k-points, 5 steps): 13 s on 4 vCPUs (AMD EPYC).", "r²SCAN single point with band energies (6 atoms, 400 k-points, bands at 172 k-points): 17 s on 4 vCPUs (AMD EPYC).", "r²SCAN single point with density of states (6 atoms, 147 k-points, 1,176-point k-mesh for the density of states): 10 s on 4 vCPUs (AMD EPYC).", "r²SCAN+SOC single point with density of states (6 atoms, 147 k-points, 1,176-point k-mesh for the density of states): 10 s on 16 vCPUs (AMD EPYC).", "Together these used 9.6 vCPU-minutes."]}}